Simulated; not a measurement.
{"property": "how strain changes a point defect's energies", "host": "orthorhombic NiSi", "formula": "NiSi", "defect": "Nb on a site of Ni", "symbol": "Nb_Ni", "method": "Plane-wave PAW DFT, in a supercell of 96 sites with 4×4×4 k-points, Methfessel–Paxton smearing of 0.2 eV and the defect's own symmetry, at 0 K and without vibrations, dispersion or spin–orbit coupling. It started on that site and was rattled and relaxed, and no other site was searched. PBEsol relaxed the atoms to 0.005 eV/Å without strain, and to 0.01 at each strain of the series. r²SCAN and RPBE each moved the atoms again, without strain. Each method has its own lattice and elastic constants, and its cutoff's middle is 390 eV in PBEsol, 570 eV in r²SCAN and 390 eV in RPBE. Each relaxed cell was searched for lower electronic states of that symmetry. A strained one starts from the unstrained structure and magnetic order, so another form may come lower under strain. Dipoles come from the stress less the perfect supercell's, averaged over the defect's own symmetry.", "known_error": "On about 4×4×4 k-points the main method (PBEsol, or RPBE in Fe, Co and Ni) missed 63 measured volumes of solutes and vacancies in elemental metals by just over 25% of their mean size on average, with every clear sign right, which narrowly fails a mark that was set beforehand. It was worst in iron and for both vacancies that were checked, whose contractions came out about twice the measured ones. No compound was checked. The series' departures from straight lines depend on the k-mesh, and are unsure.", "definitions": "Strain and stress are positive in tension. The conventional cell's a lies along x and its b in the plane of x and y, and tensors are listed as xx, yy, zz, yz, xz and xy. The elastic dipole is minus the formation energy's slope in the strain, with the atoms' chemical potentials fixed. The relaxation volume is that energy's slope in the pressure, where 1 Å³ is 6.24 meV/GPa. It's the crystal's change of volume at a fixed number of sites. An atom's listed neighbours are only its nearest, and may leave out bonds that are over about a tenth longer. Under biaxial strain the crystal is a film on the named plane with a free face, and under uniaxial stress a bar along the named direction with free sides, both by linear elasticity.", "notes": ["In this host the slopes under biaxial strain or uniaxial stress depend on the k-mesh, and are rough. In four repeats on a finer k-mesh in this host, a slope under biaxial strain or uniaxial stress moved by 12 to 43% of its record's largest."], "host_crystal": {"space_group": "Pnma", "a_b_c_Å": {"PBEsol": [5.099, 3.359, 5.511], "r²SCAN": [5.111, 3.345, 5.568], "RPBE": [5.213, 3.378, 5.667]}, "volume_per_atom_Å3": {"PBEsol": 11.8, "r²SCAN": 11.9, "RPBE": 12.48}, "bulk_modulus_GPa": {"PBEsol": 182, "r²SCAN": 179, "RPBE": 156}, "elastic_constants_in_PBEsol_GPa": {"C11": 294, "C12": 178, "C13": 100, "C22": 244, "C23": 165, "C33": 246, "C44": 119, "C55": 142, "C66": 141}}, "structure_in_PBEsol": {"point_group_within_0.04_Å": "m", "in_words": "One Nb has 6 Si at 2.41 to 2.57 Å and 3 Ni at 2.65 Å, and lies 0.25 Å from a site of Ni, which in the perfect crystal has 6 neighbours at a mean 2.33 Å.", "nearest_atoms_Å": ["Nb 0.00 0.00 0.00", "Si -1.93 0.00 -1.45", "Si 1.62 1.84 -0.36", "Si 1.62 -1.84 -0.36", "Si -1.10 -1.65 1.56", "Si -1.10 1.65 1.56", "Si 0.75 0.00 2.45", "Ni 2.50 0.00 0.89", "Ni -0.21 1.80 -1.92", "Ni -0.21 -1.80 -1.92"]}, "Bader_charges_and_volumes_in_PBEsol": "Nb +0.70 e and 13.5 Å³; the perfect host's Ni -0.57 e and 12.2 Å³; the perfect host's Si +0.57 e and 11.4 Å³", "elastic_dipole_eV": {"PBEsol": [13.5, 11.1, 13.7, 0.0, 2.4, 0.0], "r²SCAN": [13.8, 11.1, 14.9, 0.0, 2.4, 0.0], "RPBE": [11.9, 9.0, 13.0, 0.0, 1.9, 0.0]}, "relaxation_volume_Å3": {"PBEsol": 11.6, "r²SCAN": 12.3, "RPBE": 12.1}, "slopes_of_the_formation_energy": {"meV_per_%_of_biaxial_strain": {"(0 0 1)": {"PBEsol": -98, "r²SCAN": -102, "RPBE": -79}}, "meV_per_%_of_strain_under_uniaxial_stress": {"[1 0 0]": {"PBEsol": -63, "r²SCAN": -67, "RPBE": -60}}}, "agreement_of_the_methods": "Each of the defect's volumes and slopes has 3 methods. Of the 3 that aren't close to zero, they agree on every sign, and their range is a median 10% of the largest size.", "series_in_PBEsol": {"hydrostatic_pressure": {"volume_change_%": [-1.5, 0.0, 1.5], "pressure_GPa": [2.82, 0.0, -2.63], "defect": {"change_in_formation_energy_meV": [202, 0, -195], "mean_distance_from_Nb_to_its_6_nearest_Si_Å": [2.485, 2.494, 2.504]}}, "biaxial_strain_on_(0 0 1)": {"strain_%": [-2.0, -1.0, 0.0, 1.0, 2.0], "stress_GPa": [-6.68, -3.2, 0.0, 2.91, 5.59], "volume_change_per_unit_strain": 0.92, "defect": {"change_in_formation_energy_meV": [158, 88, 0, -106, -218], "mean_distance_from_Nb_to_its_6_nearest_Si_Å": [2.474, 2.484, 2.494, 2.505, 2.516]}}, "uniaxial_stress_along_[1 0 0]": {"strain_%": [-1.0, 0.0, 1.0], "stress_GPa": [-1.74, 0.0, 1.46], "volume_change_per_unit_strain": 0.32, "defect": {"change_in_formation_energy_meV": [64, 0, -66], "mean_distance_from_Nb_to_its_6_nearest_Si_Å": [2.495, 2.494, 2.494]}}}, "run_times": ["PBEsol relaxation, in the DFT code (96 atoms): 25 s on 32 vCPUs (Intel Xeon).", "PBEsol relaxation and search for lower states of the perfect supercell, in the DFT code (96 atoms): 40 s on 32 vCPUs (AMD EPYC).", "PBEsol relaxation and search for lower states, in the DFT code (96 atoms): 305 s on 32 vCPUs (Intel Xeon).", "PBEsol relaxations and searches for lower states under strain of the perfect supercell, in the DFT code, 3 runs (96 atoms): 86 to 167 s each on 32 vCPUs (AMD EPYC).", "PBEsol relaxations and searches for lower states under strain, in the DFT code, 3 runs (96 atoms): 412 to 786 s each on 32 vCPUs (AMD EPYC).", "r²SCAN relaxation and search for lower states of the perfect supercell, in the DFT code (96 atoms): 93 s on 32 vCPUs (AMD EPYC).", "r²SCAN relaxation and search for lower states, in the DFT code (96 atoms): 483 s on 32 vCPUs (AMD EPYC).", "RPBE relaxation and search for lower states of the perfect supercell, in the DFT code (96 atoms): 44 s on 32 vCPUs (AMD EPYC).", "RPBE relaxation and search for lower states, in the DFT code (96 atoms): 464 s on 32 vCPUs (Intel Xeon)."]}